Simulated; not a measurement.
{"formula": "Ba4As2S", "space_group": "Fd-3m", "property": "relaxed structure and formation energy", "method": {"name": "r²SCAN+rVV10", "program": "dft"}, "notes": ["A learned potential took the relaxation's first steps, and DFT finished it. No distortion of lower symmetry was looked for, except any that an order of spins or orbitals brings, so the crystal may be unstable against one.", "The hull is built from a list of measured and predicted phases of these elements, in the same method. Most of those were relaxed by a learned potential and then loosely by DFT, which in a few left the potential's cell as it was.", "The formation energy is relative to bcc Ba, grey As and orthorhombic S₈."], "caution": "Some of these results are doubtful; see the notes after them.", "values": {"formation_energy_eV_per_atom": -1.527, "energy_above_hull_meV_per_atom": 164, "cohesive_energy_eV_per_atom": 4.11, "band_gap_eV": 1.05, "gap_is_direct": true, "least_direct_gap_eV": 1.05, "density_g_per_cm3": 3.98, "volume_Å3_per_atom": 43.6, "magnetic_order": "none", "dimensions_of_bonding": 3, "is_polar": false, "nearest_neighbours_Å": {"Ba–S": 3.13, "Ba–As": 3.25}, "neighbours": {"Ba": "1 S at 3.13 Å and 3 As at 3.25 Å [BaSAs₃, with angles of 94 and 122°]", "As": "6 Ba at 3.25 Å", "S": "4 Ba at 3.13 Å"}, "lowest_mixture_of_other_formulas": [{"formula": "Ba3As2", "space_group": "I-42d", "share_of_atoms": 0.714, "formation_energy_eV_per_atom": -1.353, "structure_is_by_analogy": true}, {"formula": "BaS", "space_group": "Fm-3m", "share_of_atoms": 0.286, "formation_energy_eV_per_atom": -2.448, "structure_is_from": "the Materials Project"}], "energy_above_that_mixture_meV_per_atom": 139}, "structure": {"origin_choice": 2, "cell": {"a": 13.466}, "sites": [["Ba", "32e", 0.2409, 0.2409, 0.2409], ["As", "16c", 0, 0, 0], ["S", "8b", 0.375, 0.375, 0.375]], "relaxed_in": "r²SCAN+rVV10", "before_relaxation": {"source": "a calculated one from the Alexandria database", "space_group": "Fd-3m", "origin_choice": 2, "cell": {"a": 13.6}, "sites": [["Ba", "32e", 0.241, 0.241, 0.241], ["As", "16c", 0, 0, 0], ["S", "8b", 0.375, 0.375, 0.375]]}}, "notes_on_the_results": {"notes": ["Through its 3 As and 1 S, Ba shares edges with 3 Ba, and corners with 12 Ba (Ba–As/S–Ba 94 to 180°).", "The crystal lies 164 meV per atom above another structure of this formula, one built by analogy with a form of Ca₄As₂S, in space group I-42d. That structure has a formation energy of −1.691 eV per atom and 33.9 Å³ per atom, and is listed with 14 atoms in its primitive cell. On its own mesh of k-points, that structure's gap is 1.4 eV in r²SCAN+rVV10.", "No moments survive from a start with parallel spins.", "The band gap is direct, at Γ.", "At its size, the gap in r²SCAN+rVV10 is typically 20 to 40% too narrow, by our tests, and can be under half the real one."], "on_the_method": {"known_error": "On compounds with a large volume per atom in our tests, it missed measured formation enthalpies by 0.06 eV per atom and volumes by 1.7% on average. Its competing phases and elements may have used any of our builds. Put on one zero, their energies agreed within 0.13 meV per atom in nine of ten, but about one magnetic run in fifty ended in another state."}}, "run_times": {"relaxation_and_ground_state": ["The learned potential PET-MAD, first guess at the structure, which DFT may not use (14 atoms): 13 s on 4 vCPUs (AMD EPYC).", "r²SCAN+rVV10 single point (14 atoms, 16 k-points, spin-polarised): 12 s on 4 vCPUs (AMD EPYC).", "r²SCAN+rVV10 relaxation (14 atoms, 3×3×3 k-mesh, 4 steps): 19 s on 4 vCPUs (AMD EPYC).", "r²SCAN+rVV10 relaxation (14 atoms, 4×4×4 k-mesh, 2 steps): 7 s on 16 vCPUs (AMD EPYC).", "r²SCAN+rVV10 single point with band energies (14 atoms, 16 k-points, bands at 22 k-points): 8 s on 16 vCPUs (AMD EPYC).", "r²SCAN+rVV10 single point with band energies (14 atoms, 16 k-points, bands at 2 k-points): 10 s on 4 vCPUs (AMD EPYC).", "Together these used 7.6 vCPU-minutes."]}}